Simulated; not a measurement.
{"formula": "Zr2GaSb", "space_group": "P2_1/m", "property": "optical response and colour of a metal", "method": {"name": "r²SCAN", "program": "dft", "known_error": "In our tests on 21 metals, its reflectance near 633 nm missed the measured one by 4 percentage points in the median, but by 19 to 28 in copper, TiN and AuAl₂, and in an earlier test by 38 in VN."}, "notes": ["The spectrum is that of independent particles, without local fields or spin–orbit coupling. The free electrons' damping isn't calculated, but taken as 0.1 eV. The transitions between bands are smeared by 0.1 eV, and their lifetimes, which would smooth peaks and dips, are left out.", "A reflectance is a flat surface's at normal incidence, and the colour is that of its mirror reflection in daylight. They and ε are means over polarisations. The film is free-standing and has that mean ε, and the sunlight is AM1.5G. The sphere is far smaller than the wavelength, and a value for a range is a mean over photon energy.", "The lowest plasmon is taken as the first energy at which ε₁ rises through zero with an ε₂ under 2, or under 5 if that zero is sharp. The strongest peak of energy loss can lie far higher. Over 8 eV ε₁ often grazes zero, so the plasmon can be many eV wide, and another zero could have counted. Its energy hasn't been tested against measurement."], "structure": {"cell": {"a": 5.636, "b": 4.019, "c": 7.915, "beta": 110.94}, "sites": [["Zr", "2e", 0.1997, 0.25, 0.421], ["Zr", "2e", 0.7271, 0.25, 0.9369], ["Ga", "2e", 0.1025, 0.25, 0.7983], ["Sb", "2e", 0.6197, 0.25, 0.2917]], "relaxed_in": "r²SCAN", "starting_structure": "a calculated one from the Alexandria database"}, "values": {"unscreened_plasma_energy_of_free_electrons_eV": 2.86, "least_unscreened_plasma_energy_over_polarisations_eV": 2.7, "polarisation_of_plasmon_and_onset": "none, as they are those of the mean ε", "lowest_plasmon_eV": 16.51, "interband_onset_eV": null, "reflectance_percent": {"450 nm": 44, "550 nm": 49, "633 nm": 52, "650 nm": 52}, "permittivity_at_633_nm": {"ε1": 2.0, "ε2": 19}, "interband_ε2": {"0.5 eV": 57, "0.75 eV": 44, "1 eV": 32, "1.25 eV": 24, "1.5 eV": 23, "2 eV": 19, "3 eV": 12, "5 eV": 11}, "colour_CIELAB": {"L*": 75, "a*": 1, "b*": 5, "C*": 5}, "sunlight_absorbed_by_an_opaque_piece_percent": 47, "daylight_through_a_10_nm_film_percent": 27, "width_of_hyperbolic_range_eV": 0.0, "absorption_of_a_small_sphere_in_water_um2_per_um3": {"400 to 700 nm": 15, "700 to 1350 nm": 5.5}, "mean_interband_ε2_from_800_to_2500_nm": 34}, "ground_state": {"method": "r²SCAN", "program": "dft", "energy_above_hull_meV_per_atom": 103, "magnetic_order": "none"}, "notes_on_the_results": {"notes": ["The free electrons' plasma energy is 2.86 eV (3.0 along b, 2.9 at 5° from a and 2.7 nearly perpendicular to the ab plane). The mean ε₁ first rises through zero at 1.10 eV, but with an ε₂ of 28 that is too damped to count as a plasmon. The lowest zero that is sharp, or has little loss, is the plasmon at 16.51 eV.", "Up to 8 eV, the mean ε₂ of the transitions between bands has a local peak of 14 at 5.8 eV. It is already over 1 at 0.3 eV, the lowest energy that is looked at, so no onset is given. A clear window, in which it stays under 1 just above the plasmon, is looked for only where the plasmon lies under 5 eV.", "At 633 nm, by axis, ε is −0.52 + 19i at 24° from a, 3.1 + 20i at 45° from c and 3.4 + 19i along b. Depending on the polarisation, the reflectance runs from 50 to 53%, a contrast of 3 points.", "The absorption of a small sphere of it in water has no strong, clear peak between 0.5 and 5 eV, but rises to 39 μm² per μm³ by 5 eV. The sphere's plasmon needs ε₁ near −3.5 and a small ε₂.", "From 4.15 eV to 5.83 eV, ε₁ is negative for one polarisation and positive for another, and that is the widest of several such stretches. But to count as hyperbolic it has to be larger in size than ε₂ in both, and no such range is 0.05 eV wide. Within that stretch it comes nearest at 5.24 eV, where ε is −2.5 + 12i along b and 2.9 + 14i at 22° from a."]}, "run_times": {"this_property": ["r²SCAN single point with independent-particle optics (8 atoms, 336 k-points, 168-point k-mesh for the optics, 122 bands, k·p interpolation between the k-points): 2.0 min on 4 vCPUs (Intel Xeon)."]}}